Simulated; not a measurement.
{"material": "amorphous Ta₆₇Ge₂₀Nb₁₃ oxide", "family": "optical oxide films and glasses", "design": {"base": "Ta", "second": "Ge", "second_percent": 20, "third": "Nb", "third_percent": 13, "fourth": null, "fourth_percent": 0}, "nominal_atomic_percent": {"Ge": 5.88, "Nb": 3.82, "O": 70.59, "Ta": 19.71}, "method": "One cell of this glass, which learned potentials quenched from the melt and DFT then relaxed. One cell's values scatter about the glass's. Springs kept the hot anions from pairing. So fast a quench leaves more disorder than a real glass has, and the composition may really crystallise or unmix. VASP then calculated the cells in r²SCAN+rVV10 at one k-point, without spin. A cell counts as relaxed if no force is over 0.15 eV/Å. A learned potential proposes how the ions follow a strain or a field, and directions in which it slides are pinned. That can leave one cell's modulus a fifth too high. The moduli are Voigt's averages, an upper bound. Neighbours are counted within 1.32 times the cation's usual distance to its three nearest anions, and their means are over the cations. The mean bond length averages each kind of bond's median. The formation energy is from the elements' crystals and molecules, whose runs had their own cutoff and k-meshes, with no correction. The electrons' responses are plain r²SCAN's. The spectrum is of independent electrons on a finer mesh, with the empty bands raised by HSE06's shift. Tauc's line is fitted where α is 30,000 to 200,000 per cm, and no gap is given where it ends well below the cells' lowest transitions. The index is at 633 nm, from ε∞ in a finite field, with that spectrum's dispersion.", "check_against_measurements": {"summary": "Against measurements on dense films and bulk glasses of oxides and oxynitrides, this method's mean error, and its root-mean-square error in a change, were: density 1% low and 5% (45 cases); Young's modulus 18% low and 21% (29 cases); index 1% high and 3% (34 cases); dielectric constant κ 3% low and 37% (76 cases); Tauc gap 13% low and 23% (31 cases, and 1 with no value). Over amorphous materials of all sorts, they were 1% high and 2% for 50 bond lengths, and 1% high and 13% for 53 coordination numbers. No formation energy or thermal conductivity was compared.", "properties": {"density": {"bar": "met", "least_change_taken_as_resolved": "12%"}, "Young's modulus": {"bar": "missed, with an error in a change of 21% (23% among films), against a bar of 11% and 64% for predicting no change", "least_change_taken_as_resolved": "26%"}, "refractive index": {"bar": "missed, with an error in a change of 4.1% among films, against a bar of 3.5% and 19% for predicting no change", "least_change_taken_as_resolved": "7%"}, "dielectric constant κ": {"bar": "missed, with an error in a change of 37% (45% among films), against a bar of 15% and 90% for predicting no change", "least_change_taken_as_resolved": "57%"}, "Tauc gap": {"bar": "missed, with an error in a change of 23%, against a bar of 9% and 39% for predicting no change", "least_change_taken_as_resolved": "26%"}, "mean bond length": {"bar": "missed, with an error in a change of 2.7% among films, against a bar of 2% and 22% for predicting no change", "least_change_taken_as_resolved": "4%"}, "mean coordination number": {"bar": "missed, with an error in a change of 13% (15% among films), against a bar of 10% and 69% for predicting no change", "least_change_taken_as_resolved": "17%"}}}, "atoms_in_the_cell": {"Ge": 6, "Nb": 4, "O": 72, "Ta": 20}, "density_g_per_cm3": 6.83, "youngs_modulus_gpa": 85.313, "mean_coordination": 5.4, "mean_bond_length_angstrom": 1.921, "formation_energy_ev_per_atom": -2.774, "static_dielectric_constant": 19.673, "refractive_index": 2.102, "tauc_gap_ev": 4.625, "bulk_modulus_gpa": 63.745, "shear_modulus_gpa": 33.405, "electronic_dielectric_constant": 4.238, "hse06_gap_between_levels_at_gamma_ev": 4.679, "failures": [], "structure_from_the_learned_potential": {"cubic_cell_side_angstrom": 11.133, "positions_angstrom": {"Ge": [[2.09, 9.23, 4.319], [0.31, 3.976, 7.948], [3.659, 9.006, 10.758], [1.414, 0.933, 8.485], [9.409, 6.296, 0.44], [2.416, 7.217, 2.099]], "Nb": [[3.95, 7.757, 6.144], [8.063, 10.975, 0.863], [4.954, 3.568, 0.17], [9.13, 6.204, 3.683]], "O": [[5.714, 5.666, 0.501], [1.398, 5.899, 1.471], [0.412, 3.495, 0.081], [8.827, 2.105, 1.12], [5.618, 5.087, 4.186], [10.763, 6.698, 10.515], [10.767, 3.803, 6.332], [2.437, 2.239, 5.136], [5.369, 2.685, 5.327], [3.698, 3.379, 7.468], [9.915, 6.749, 2.029], [7.964, 6.957, 10.925], [5.831, 7.53, 6.088], [5.661, 1.429, 8.084], [3.537, 6.42, 3.207], [6.221, 4.434, 7.266], [3.44, 7.591, 0.768], [8.117, 10.719, 10.185], [4.126, 10.396, 9.651], [1.627, 8.266, 5.752], [9.888, 10.704, 1.23], [6.357, 9.769, 7.945], [2.404, 8.307, 9.625], [10.42, 9.457, 5.12], [9.167, 4.544, 0.62], [5.821, 7.583, 2.695], [8.782, 9.956, 7.209], [5.49, 3.631, 9.54], [9.757, 4.125, 3.315], [9.203, 1.147, 5.48], [3.881, 4.462, 1.642], [1.623, 0.301, 10.079], [4.688, 6.158, 9.174], [4.227, 1.894, 0.423], [1.516, 5.214, 8.283], [5.409, 8.47, 10.621], [1.63, 10.871, 4.321], [7.156, 9.592, 5.274], [3.072, 4.262, 10.401], [7.093, 7.228, 8.493], [8.957, 7.544, 6.524], [2.922, 0.706, 7.642], [6.416, 0.72, 1.21], [8.194, 7.75, 3.875], [3.565, 1.244, 3.014], [8.341, 1.34, 8.207], [0.162, 7.777, 7.934], [5.44, 10.364, 3.06], [7.916, 3.104, 9.87], [1.271, 2.646, 8.49], [10.519, 9.695, 9.715], [7.438, 9.296, 1.434], [10.068, 4.043, 8.996], [3.541, 10.192, 0.982], [11.082, 0.301, 7.75], [10.731, 6.493, 4.828], [1.749, 3.142, 2.425], [7.724, 2.859, 3.959], [4.609, 0.165, 6.044], [3.455, 6.077, 6.823], [6.343, 3.378, 1.493], [1.442, 8.384, 2.932], [8.011, 3.027, 6.528], [3.778, 8.782, 4.525], [7.569, 5.421, 2.55], [8.299, 10.655, 3.336], [8.363, 5.061, 5.154], [1.159, 0.641, 1.778], [0.929, 9.098, 0.416], [3.869, 9.014, 7.408], [11.03, 2.096, 4.16], [10.294, 1.184, 10.228]], "Ta": [[0.519, 8.182, 9.782], [3.426, 4.922, 8.433], [6.972, 2.805, 8.267], [9.748, 2.983, 10.586], [8.86, 10.541, 5.099], [6.66, 4.104, 5.483], [6.805, 9.118, 3.231], [3.898, 1.904, 6.188], [4.569, 0.4, 1.745], [6.168, 6.883, 10.182], [9.399, 11.061, 8.644], [9.579, 3.064, 5.035], [10.818, 7.863, 6.09], [1.586, 1.519, 3.499], [8.107, 3.56, 2.209], [4.777, 10.759, 7.963], [7.308, 8.358, 7.031], [1.935, 4.211, 0.932], [0.412, 10.886, 0.34], [5.219, 5.806, 2.495]]}}, "structure_relaxed_by_dft": {"cubic_cell_side_angstrom": 11.069, "positions_angstrom": {"Ge": [[2.176, 9.2, 4.264], [0.348, 3.978, 7.921], [3.682, 8.933, 10.721], [1.446, 0.902, 8.46], [9.402, 6.182, 0.397], [2.35, 7.143, 2.067]], "Nb": [[3.945, 7.676, 6.103], [8.005, 10.924, 0.862], [4.889, 3.577, 0.171], [9.096, 6.151, 3.639]], "O": [[5.683, 5.603, 0.476], [1.325, 5.858, 1.393], [0.282, 3.434, 0.011], [8.653, 2.038, 0.973], [5.584, 5.091, 4.142], [10.726, 6.576, 10.375], [10.726, 3.752, 6.3], [2.27, 2.311, 5.104], [5.293, 2.668, 5.222], [3.638, 3.246, 7.328], [9.882, 6.678, 1.991], [7.96, 6.925, 10.901], [5.844, 7.448, 6.042], [5.833, 1.346, 8.171], [3.447, 6.342, 3.209], [6.059, 4.448, 7.193], [3.486, 7.512, 0.814], [8.06, 10.653, 10.108], [4.116, 10.338, 9.619], [1.712, 8.204, 5.687], [9.822, 10.601, 1.25], [6.327, 9.654, 7.969], [2.44, 8.205, 9.597], [10.423, 9.466, 5.102], [9.115, 4.438, 0.584], [5.762, 7.538, 2.688], [8.662, 10.074, 7.214], [5.173, 3.643, 9.346], [9.693, 4.085, 3.269], [9.127, 1.185, 5.561], [3.801, 4.442, 1.58], [1.669, 0.193, 10.022], [4.682, 6.18, 9.123], [4.153, 1.906, 0.424], [1.606, 5.158, 8.22], [5.447, 8.449, 10.6], [1.693, 10.835, 4.348], [7.125, 9.549, 5.262], [3.002, 4.249, 10.317], [7.13, 7.124, 8.438], [8.978, 7.62, 6.502], [2.934, 0.683, 7.568], [6.325, 0.691, 1.161], [8.144, 7.689, 3.849], [3.555, 1.297, 3.072], [8.645, 1.758, 8.653], [0.252, 7.728, 7.844], [5.404, 10.348, 3.066], [7.603, 3.502, 9.911], [1.218, 2.604, 8.519], [10.447, 9.618, 9.62], [7.387, 9.25, 1.469], [9.991, 4.132, 8.92], [3.485, 10.126, 1.009], [11.057, 0.273, 7.701], [10.692, 6.448, 4.778], [1.692, 3.106, 2.354], [7.67, 2.825, 3.941], [4.661, 0.159, 6.02], [3.513, 5.969, 6.748], [6.238, 3.344, 1.547], [1.439, 8.366, 2.907], [7.892, 2.998, 6.56], [3.857, 8.726, 4.471], [7.54, 5.374, 2.495], [8.248, 10.647, 3.346], [8.33, 4.993, 5.138], [1.184, 0.571, 1.788], [0.878, 8.953, 0.411], [3.889, 8.938, 7.368], [10.868, 2.027, 4.071], [10.36, 1.102, 10.26]], "Ta": [[0.556, 8.092, 9.708], [3.55, 4.814, 8.365], [6.88, 2.913, 8.273], [9.529, 2.885, 10.327], [8.831, 10.515, 5.103], [6.581, 4.063, 5.417], [6.742, 9.072, 3.255], [3.799, 1.86, 6.031], [4.502, 0.421, 1.761], [6.185, 6.856, 10.122], [9.403, 11.048, 8.67], [9.501, 3.059, 5.022], [10.836, 7.84, 6.016], [1.527, 1.532, 3.468], [8.05, 3.523, 2.155], [4.788, 10.707, 7.932], [7.272, 8.306, 6.999], [1.798, 4.149, 0.822], [0.413, 10.781, 0.353], [5.131, 5.781, 2.452]]}}, "run_times": ["melt and quench on the learned potential PET-MAD-S 1.6 (with VASP's single points, to correct its pressure), 6 runs (102 atoms): 7,644 to 14,296 s each on 4 vCPUs (AMD EPYC).", "r²SCAN+rVV10 relaxation in VASP, 6 runs (102 atoms): 1,503 to 3,770 s each on 16 vCPUs (AMD EPYC, Intel Xeon).", "r²SCAN response to a field in VASP, 4 runs (102 atoms): 3,195 to 5,313 s each on 16 vCPUs (AMD EPYC).", "r²SCAN+rVV10 force constants in VASP, 4 runs (102 atoms): 1,310 to 1,929 s each on 16 vCPUs (AMD EPYC, Intel Xeon).", "r²SCAN+rVV10 elastic constants in VASP, 6 runs (102 atoms): 1,465 to 3,449 s each on 16 vCPUs (AMD EPYC, Intel Xeon).", "HSE06 levels in VASP, 4 runs (102 atoms): 343 to 460 s each on 16 vCPUs (AMD EPYC).", "r²SCAN optical spectrum in VASP, 4 runs (102 atoms): 745 to 1,693 s each on 16 vCPUs (AMD EPYC).", "r²SCAN response to a field in VASP (again, by damped steps, as the Born charges had missed their sum rule) (102 atoms): 5,935 s on 16 vCPUs (AMD EPYC)."]}